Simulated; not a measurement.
{"formula": "TaBrCl4", "space_group": "P-1", "property": "band gap", "method": {"name": "HSE06, without phonons or spin–orbit coupling, but for the values that name the coupling", "program": "dft", "known_error": ""}, "notes": ["HSE06's band edges were sought on its k-mesh, at points where the ground state's bands lie at or near their edges, and where its own levels pointed to a narrower gap. So a place that symmetry doesn't fix is usually taken from those bands, and is only rough.", "The change that spin–orbit coupling makes to the gap is from HSE06 made self-consistent with it.", "Coordinates of k are in the reciprocal axes of the conventional cell."], "structure": {"cell": {"a": 6.179, "b": 6.762, "c": 9.275, "alpha": 108.75, "beta": 90.9, "gamma": 115.63}, "sites": [["Ta", "2i", 0.1104, 0.2262, 0.2285], ["Br", "2i", 0.2611, 0.1923, 0.9534], ["Cl", "2i", 0.0727, 0.8114, 0.5655], ["Cl", "2i", 0.1116, 0.6118, 0.8459], ["Cl", "2i", 0.3056, 0.0097, 0.2507], ["Cl", "2i", 0.4482, 0.5778, 0.3387]], "relaxed_in": "r²SCAN+rVV10", "starting_structure": "a calculated one from the Open Quantum Materials Database"}, "values": {"band_gap_eV": 3.56, "gap_type": "indirect", "valence_top_at": "zone-boundary point k = (0.5, 0, −0.5)", "conduction_bottom_at": "near k = (0.14, 0.33, −0.35)", "least_direct_gap_eV": 3.61, "least_direct_gap_at": "near k = (0.15, 0.09, −0.25)", "band_gap_with_spin_orbit_eV": 3.42, "least_direct_gap_with_spin_orbit_eV": 3.47}, "ground_state": {"method": "r²SCAN+rVV10", "program": "dft", "energy_above_hull_meV_per_atom": 2, "band_gap_eV": 2.72, "band_gap_with_spin_orbit_eV": 2.64, "magnetic_order": "none"}, "run_times": {"this_property": ["HSE06 single point with band energies, 2 runs (12 atoms, bands at 3 k-points): 18 s (32 k-points) and 32 s (12 k-points) on 16 vCPUs (Intel Xeon).", "HSE06+SOC single point with band energies (12 atoms, 12 k-points, bands at 3 k-points): 1.7 min on 16 vCPUs (Intel Xeon).", "Together these used 40 vCPU-minutes."]}}